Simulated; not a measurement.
{"formula": "GaCr3Se6", "space_group": "P3m1", "property": "relaxed structure and formation energy", "method": {"name": "r²SCAN", "program": "dft", "known_error": "On magnetic metals in our tests, it missed measured formation enthalpies by 0.08 eV per atom and volumes by 2% on average. Its competing phases and elements may have used any of our builds. Put on one zero, their energies agreed within 0.13 meV per atom in nine of ten, but about one magnetic run in fifty ended in another state."}, "notes": ["A learned potential took the relaxation's first steps, and DFT finished it. No distortion of lower symmetry was looked for, except any that an order of spins or orbitals brings, so the crystal may be unstable against one.", "The hull is built from a list of measured and predicted phases of these elements, in the same method. Most of those were relaxed by a learned potential and then loosely by DFT, which in a few left the potential's cell as it was.", "In our tests the cohesive energies of 22 transition metals missed by 0.4 eV per atom on average, and a compound carries its elements' errors in proportion.", "The states at the Fermi level are averaged over about 0.1 eV.", "A label such as Ga1 counts that element's sites, in the structure's order.", "Our list of phases has no other structure of this formula, so none was compared.", "Without a U, r²SCAN can turn an insulating sulfide or selenide with moments into a metal, as r²SCAN did GaV₄S₈ in our tests, though most such metals had no gap in HSE06 either.", "r²SCAN can give a metal moments that are too large, or that the real one lacks, and can choose the wrong order."], "caution": "Some of these results are doubtful; see the notes after them.", "values": {"formation_energy_eV_per_atom": -0.8, "energy_above_hull_meV_per_atom": 15, "cohesive_energy_eV_per_atom": 3.65, "band_gap_eV": 0.0, "states_at_fermi_level_per_eV_per_atom": 0.23, "unenhanced_sommerfeld_coefficient_mJ_per_K2_per_mol_of_atoms": 0.54, "density_g_per_cm3": 5.33, "volume_Å3_per_atom": 21.78, "magnetic_order": "ferromagnetic", "kind_of_order_is_decided_in_this_method": false, "net_moment_μB_per_formula_unit": 8.94, "dimensions_of_bonding": 3, "is_polar": true, "nearest_neighbours_Å": {"Ga–Se": 2.39, "Cr–Se": 2.45}, "neighbours": {"Ga1, Ga2, Ga3 and Ga4": "4 Se at 2.39 to 2.48 Å [GaSe₄ tetrahedron]", "Cr1, Cr2, Cr3, Cr4, Cr5 and Cr6": "6 Se at 2.45 to 2.63 Å [CrSe₆ octahedron, angles 82 to 95°]", "Se1, Se2, Se3, Se6, Se8, Se10, Se11 and Se12": "1 Ga at 2.39 to 2.48 Å and 3 Cr at 2.53 to 2.63 Å", "Se4, Se5, Se7 and Se9": "3 Cr at 2.45 to 2.49 Å"}, "shortest_distances_of_other_pairs_Å": {"Cr–Cr": 3.48}, "lowest_mixture_of_other_formulas": [{"formula": "Cr2Se3", "space_group": "R-3", "share_of_atoms": 0.5, "formation_energy_eV_per_atom": -0.834, "structure_is_from": "the Materials Project"}, {"formula": "GaCrSe3", "space_group": "Pnma", "share_of_atoms": 0.5, "formation_energy_eV_per_atom": -0.795, "structure_is_from": "the Materials Project"}], "energy_above_that_mixture_meV_per_atom": 15}, "structure": {"cell": {"a": 7.43, "c": 18.222}, "sites": [["Ga", "1a", 0, 0, 0], ["Ga", "1a", 0, 0, 0.2561], ["Ga", "1b", "1/3", "2/3", 0.3381], ["Ga", "1c", "2/3", "1/3", 0.6749], ["Cr", "1a", 0, 0, 0.6234], ["Cr", "1b", "1/3", "2/3", 0.9525], ["Cr", "1c", "2/3", "1/3", 0.2984], ["Cr", "3d", 0.1767, 0.8233, 0.7968], ["Cr", "3d", 0.5024, 0.4976, 0.1274], ["Cr", "3d", 0.8383, 0.1617, 0.4677], ["Se", "1a", 0, 0, 0.3888], ["Se", "1a", 0, 0, 0.8688], ["Se", "1b", "1/3", "2/3", 0.2033], ["Se", "1b", "1/3", "2/3", 0.7179], ["Se", "1c", "2/3", "1/3", 0.0549], ["Se", "1c", "2/3", "1/3", 0.5386], ["Se", "3d", 0.1567, 0.8433, 0.5432], ["Se", "3d", 0.179, 0.821, 0.0473], ["Se", "3d", 0.4902, 0.5098, 0.876], ["Se", "3d", 0.5113, 0.4887, 0.3835], ["Se", "3d", 0.8214, 0.1786, 0.2101], ["Se", "3d", 0.8457, 0.1543, 0.7155]], "relaxed_in": "r²SCAN", "before_relaxation": {"source": "a guess, made by putting other elements into another crystal's structure, and relaxing or resizing it with learned potentials", "space_group": "P3m1", "cell": {"a": 7.428, "c": 18.196}, "sites": [["Ga", "1a", 0, 0, 0], ["Ga", "1a", 0, 0, 0.255], ["Ga", "1b", "1/3", "2/3", 0.3371], ["Ga", "1c", "2/3", "1/3", 0.6731], ["Cr", "1a", 0, 0, 0.621], ["Cr", "1b", "1/3", "2/3", 0.9497], ["Cr", "1c", "2/3", "1/3", 0.2971], ["Cr", "3d", 0.1773, 0.8227, 0.7959], ["Cr", "3d", 0.5022, 0.4978, 0.1264], ["Cr", "3d", 0.8383, 0.1617, 0.4663], ["Se", "1a", 0, 0, 0.3873], ["Se", "1a", 0, 0, 0.869], ["Se", "1b", "1/3", "2/3", 0.2026], ["Se", "1b", "1/3", "2/3", 0.7157], ["Se", "1c", "2/3", "1/3", 0.0542], ["Se", "1c", "2/3", "1/3", 0.5365], ["Se", "3d", 0.1581, 0.8419, 0.5415], ["Se", "3d", 0.1794, 0.8206, 0.0464], ["Se", "3d", 0.4922, 0.5078, 0.8751], ["Se", "3d", 0.5113, 0.4887, 0.3821], ["Se", "3d", 0.8213, 0.1787, 0.2091], ["Se", "3d", 0.8454, 0.1546, 0.7138]]}}, "notes_on_the_results": {"notes": ["Through its 4 Se, each Ga shares corners with 12 Cr. Through its 6 Se, each Cr shares edges with 6 Cr, and corners with 3 to 6 Ga.", "The formation energy is relative to α-Ga, antiferromagnetic bcc Cr and trigonal Se.", "The relaxed crystal is itself among the listed phases, one built by analogy with a form of GaCr₃S₆.", "The magnetic order is undecided, since the lowest states are too close to rank with confidence."]}, "run_times": {"relaxation_and_ground_state": ["The learned potential PET-OMat, first guess at the structure, which DFT may not use (40 atoms): 10 s on 4 vCPUs (AMD EPYC).", "r²SCAN single point (40 atoms, 9 k-points, spin-polarised): 2.1 min on 4 vCPUs (Intel Xeon).", "r²SCAN single point, 66 runs: from 30 s (40 atoms, 81 k-points, light settings) to 5.5 min (40 atoms, 196 k-points, spin-polarised) on 16 vCPUs, summing to 79 min.", "r²SCAN relaxation, 3 runs (40 atoms, spin-polarised): from 77 s (50 k-points, 6 steps) to 7.5 min (196 k-points, 5 steps) on 16 vCPUs, summing to 10 min.", "r²SCAN single point with band energies (40 atoms, 196 k-points, bands at 51 k-points, spin-polarised): 7.0 min on 16 vCPUs (Intel Xeon).", "Together these used 26 vCPU-hours."]}}